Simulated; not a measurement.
{"formula": "NaBaP", "space_group": "P-62m", "property": "band gap under pressure", "method": {"name": "r²SCAN+rVV10, from cells of slightly less and more volume with the shape and atoms relaxed, at 0 K", "program": "dft", "known_error": "In our tests of r²SCAN on nine mostly stiff crystals without moments, the gap's dE/d ln V was on average 1.0 eV from the measured one and its dE/dP 7 meV per GPa, though a soft crystal's error per GPa can be many times that."}, "notes": ["The remaining notes are on the crystal's structure and ground state.", "The gap in r²SCAN+rVV10 is typically 20 to 30% too narrow, by our tests."], "values": {"gap_slope_with_pressure_meV_per_GPa": -32.7, "gap_slope_with_log_volume_eV": 1.21, "least_direct_gap_slope_with_log_volume_eV": 1.21, "hydrostatic_bulk_modulus_GPa": 37.0}, "structure": {"cell": {"a": 7.902, "c": 4.67}, "sites": [["Na", "3f", 0.2417, 0, 0], ["Ba", "3g", 0.5859, 0, 0.5], ["P", "1b", 0, 0, 0.5], ["P", "2c", "1/3", "2/3", 0]], "relaxed_in": "r²SCAN+rVV10", "starting_structure": "a measured one from the Crystallography Open Database"}, "ground_state": {"method": "r²SCAN+rVV10", "program": "dft", "energy_above_hull_meV_per_atom": 0, "band_gap_eV": 1.21, "magnetic_order": "none"}, "notes_on_the_results": {"notes": ["With 2% less and more volume (steps of 0.02 in ln V), and the shape and atoms relaxed, the pressure changes by +0.77 and −0.71 GPa, which is a bulk modulus of 37.0 GPa. Each 1% of volume changes a by 0.37% and c by 0.26%.", "The r²SCAN+rVV10 gap changes by −27 meV when squeezed and by +22 meV when stretched, so dE/d ln V is 1.21 eV and dE/dP is −32.7 meV per GPa.", "The gap stays direct, so the least direct gap has nearly the same slope."]}, "run_times": {"this_property": ["r²SCAN+rVV10 relaxation in a fixed cell, 5 runs (9 atoms, 200 k-points): from 8 s (1 step) to 12 s (3 steps) on 16 vCPUs (AMD EPYC), summing to 49 s.", "r²SCAN+rVV10 single point with band energies, 3 runs (9 atoms, 45 k-points): from 11 s (bands at 32 k-points) to 15 s (bands at 24 k-points) on 4 vCPUs (AMD EPYC), summing to 37 s.", "Together these used 16 vCPU-minutes."]}}